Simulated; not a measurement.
{"formula": "GdRh4Cd", "space_group": "F-43m", "property": "plasma frequency and Fermi velocity", "method": {"name": "r²SCAN", "program": "The DFT code and BoltzTraP2 26.3.1", "known_error": "In our tests on 28 metals, its plasma frequencies missed the measured ones by 13% in the median and were mostly too high, most of all in the magnets Fe and FeSn, at 1.7 and 2.6 times the measured."}, "notes": ["BoltzTraP2 interpolated the bands from 73 irreducible k-points. The sums over the Fermi surface are at 300 K, without spin–orbit coupling. The plasma frequency is Drude's, unscreened. All electrons are taken to have one mean free path λ, which isn't calculated. Correlations that make electrons heavier are left out.", "These are the figures of the magnetic order that is given, and can change much with that order.", "The remaining notes are on the crystal's structure and ground state.", "r²SCAN can choose the wrong magnetic order in a metal."], "values": {"plasma_frequency_eV": 4.09, "rms_fermi_velocity_1e5_m_per_s": 3.77, "resistivity_times_mean_free_path_1e-16_ohm_m2": 11.8, "spin_polarisation_of_current_percent": -16}, "structure": {"cell": {"a": 7.421}, "sites": [["Gd", "4a", 0, 0, 0], ["Rh", "16e", 0.6244, 0.6244, 0.6244], ["Cd", "4c", 0.25, 0.25, 0.25]], "relaxed_in": "r²SCAN", "starting_structure": "a calculated one from the Open Quantum Materials Database"}, "ground_state": {"method": "r²SCAN", "program": "dft", "energy_above_hull_meV_per_atom": 1, "magnetic_order": "ferromagnetic"}, "notes_on_the_results": {"notes": ["The mean plasma frequency is 2.65 eV for the majority spin and 3.12 eV for the minority spin, which add in squares. In these sums the two spins have 0.46 and 0.31 states per eV and atom, with root-mean-square velocities of 3.16 and 4.54 × 10⁵ m/s. With one relaxation time, the current's spin polarisation is 16%, in favour of the minority spin."]}, "run_times": {"this_property": ["r²SCAN single point with band energies, 2 runs (6 atoms, 1,024 k-points, spin-polarised): 33 s (bands at 35 k-points) and 41 s (bands at 73 k-points) on 4 vCPUs (Intel Xeon).", "r²SCAN single point with band energies (6 atoms, 1,024 k-points, bands at 320 k-points, spin-polarised): 43 s on 16 vCPUs (Intel Xeon).", "BoltzTraP2, band interpolation and Boltzmann transport, 2 runs (6 atoms, 13 bands): 12 s (73 irreducible k-points) and 13 s (35 irreducible k-points) on 4 vCPUs (AMD EPYC).", "Together these used 18 vCPU-minutes."]}}